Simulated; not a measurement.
{"material": "amorphous SiO₂/largely crystalline HfO₂ with an oxide layer of 75% Be and 25% Sc", "family": "dipole layers between amorphous silica and largely crystalline hafnia", "design": {"dopant": "Sc", "codopant": "Be", "share": 75}, "added_cations_1e14_per_cm2": {"Be": 5.44, "Sc": 1.81}, "method": "Learned potentials made this structure. NEP89 quenched the two films, and PET-MAD relaxed them, and then, with every mass set to 25 u, melted the middle of the stack at 5000 K, held it at 3200 K for 4.5 ps, cooled it to 1400 K in 9 ps and then to 100 K, and relaxed it. r²SCAN at 500 eV (PAW, Γ point, dipole correction) then relaxed it for up to 12 steps, towards 0.12 eV/Å. Atoms tagged 0 stayed where the potentials put them, and those tagged 2 moved as one body. The undoped stacks' and crystalline oxides' values were calculated beforehand in the DFT code, with the same PAW files. A threshold shift is the vacuum step of a blank, which is the same stack with a layer of HfO₂, less this stack's.", "check_against_measurements": "This method missed its check: for six elements, differences between mean shifts were 0.32 V off, where 0.25 was allowed and predicting no change gives 0.44. That supports a large change's direction, and not its size. The other quantities are unchecked. No measured shift was compared for Be. Measured with Sc alone, in other stacks: −0.05 V for a whole film of its oxide, with fixed charge taken out (Adachi et al., ECS Transactions 11(4), 157, 2007).", "limits": "There is no silicon channel, gate metal or fixed charge, and the layer was put at the interface by hand. The potentials have no explicit long-range electrostatics. PET-MAD's energies favour large dipoles more than r²SCAN's do, so it probably exaggerates differences between layers. The slab's free faces can set its gap. The melt's height is fixed by an assumed volume for each oxide, which the added thickness mostly repeats.", "note": "This is one small glass. Its step scatters from glass to glass by 0.6 to 1.2 V, depending on the layer, so only the mean of many is a prediction. A state's shares are as the DFT code divides it among the atoms, and another division would give other shares.", "zero_of_the_shifts": "The blank only adds HfO₂ to HfO₂, which should shift nothing, yet its vacuum step lies 0.26 ± 0.05 V from that of the stack with no layer, for an unknown cause. So the zero of these shifts is unsure by about that much, and those from the blank were mostly more negative than the measured ones.", "threshold_shift_of_all_cells_V": {"mean": 0.051, "standard_error": 0.065, "cells": 128, "mean_from_the_stack_with_no_layer": 0.316}, "r2SCAN": {"vacuum_step_hafnia_less_silica_eV": -0.599, "slab_gap_eV": 4.059, "highest_filled_state_shares": {"Si": 0.0, "O": 0.95, "Hf": 0.05, "Be": 0.0, "Sc": 0.0}, "lowest_empty_state_shares": {"Si": 0.02, "O": 0.34, "Hf": 0.26, "Be": 0.01, "Sc": 0.37}, "threshold_shift_V": -1.267, "largest_force_left_eV_per_angstrom": 0.102, "dopants": {"Be": {"effective_coordination_number": 3.05, "oxygen_bond_angstrom": 1.577, "share_of_its_oxygens_on_Si": 0.79, "share_of_its_oxygens_on_Hf": 0.14}, "Sc": {"effective_coordination_number": 4.3, "oxygen_bond_angstrom": 2.068, "share_of_its_oxygens_on_Si": 0.7, "share_of_its_oxygens_on_Hf": 0.5}}, "Si_O_Si_bridges": 38, "oxygens_on_one_Si": 20, "O_O_bonds": 0}, "structure_from_the_learned_potentials": {"cell_angstrom": [10.5, 10.5, 28.0], "elements": "Si O O O O Si O Si O O O O O O O O Si O O O O Si Si O Si Si Si Si O O O O O O O O O Si O O O Si Si O O O Si O Si Si Si Si O O Si O O O O O O O Si Si O O Si Si O Si O O O O O O O Hf O O O O O O Hf Hf Hf Hf Hf Hf Hf O O Hf Hf Hf Hf Hf Hf Hf Hf Hf Hf O O O O O Hf O O O Hf O O Hf O O O O O O O O O O O O O Hf O O Hf O O O O O Hf O O O O O Be O Be O O Sc Be O Be O Be O O O O Be Sc", "tags": "00000110011001011111111110001000100000011011111001110100100101001111111022111212111212111222212111111221221221112122111222122212221122221112211211111111111111111", "positions_angstrom": [[9.438, 1.567, 7.36], [3.667, 6.087, 7.519], [10.252, 8.343, 5.739], [7.912, 2.169, 7.512], [0.241, 3.894, 8.641], [0.113, 7.88, 12.251], [9.697, 9.062, 12.927], [0.986, 3.529, 7.267], [6.335, 0.138, 7.274], [7.995, 4.325, 9.588], [4.953, 1.266, 11.617], [3.45, 8.221, 9.042], [4.907, 9.695, 5.382], [1.059, 1.729, 11.188], [9.073, 8.654, 8.238], [5.387, 0.92, 14.331], [10.242, 4.902, 12.345], [7.509, 10.136, 12.118], [9.963, 6.444, 12.868], [4.183, 0.972, 17.24], [1.637, 8.103, 12.637], [6.567, 4.981, 10.186], [9.086, 10.354, 12.151], [7.4, 5.534, 14.187], [9.623, 4.741, 9.468], [6.342, 1.71, 7.629], [2.511, 9.424, 8.452], [1.383, 8.343, 5.942], [8.826, 7.549, 15.207], [2.467, 2.821, 7.39], [5.47, 8.047, 7.322], [5.261, 2.635, 6.813], [9.012, 3.913, 12.52], [9.355, 0.16, 6.579], [1.267, 4.969, 6.593], [10.402, 2.577, 6.504], [9.43, 6.233, 8.979], [3.481, 10.419, 5.794], [10.253, 1.352, 8.753], [1.737, 10.273, 9.571], [5.604, 6.35, 9.346], [2.72, 5.62, 6.272], [8.287, 2.535, 12.877], [0.019, 4.914, 10.798], [6.052, 1.633, 9.244], [6.84, 5.939, 11.408], [0.885, 4.426, 14.816], [7.583, 8.795, 5.994], [6.082, 9.27, 6.459], [5.936, 2.209, 10.746], [4.369, 0.814, 13.083], [9.156, 7.724, 9.547], [2.229, 6.995, 5.509], [9.77, 10.411, 10.706], [9.071, 9.065, 6.65], [2.196, 9.582, 5.224], [3.11, 1.749, 13.342], [1.453, 8.596, 7.548], [3.56, 4.339, 5.606], [7.728, 8.078, 10.259], [3.37, 10.364, 7.434], [10.35, 7.865, 10.65], [4.518, 7.212, 8.331], [3.714, 2.834, 6.293], [9.406, 1.298, 12.924], [6.182, 8.12, 13.83], [0.444, 9.987, 15.558], [6.062, 6.518, 14.165], [2.014, 0.677, 18.739], [0.51, 0.751, 10.051], [5.527, 3.775, 10.453], [3.457, 1.497, 5.363], [0.248, 9.823, 20.75], [3.752, 2.05, 20.958], [0.115, 6.217, 17.49], [9.4, 8.496, 18.907], [3.691, 6.115, 17.145], [7.251, 0.577, 22.339], [3.528, 3.565, 16.865], [7.247, 9.823, 20.752], [5.596, 8.442, 11.304], [5.38, 3.32, 19.115], [2.049, 3.331, 19.044], [5.499, 6.984, 22.77], [7.125, 4.339, 18.648], [3.75, 0.576, 22.337], [0.306, 4.565, 18.673], [5.668, 1.822, 16.12], [3.701, 9.955, 18.565], [1.999, 8.414, 21.234], [9.0, 3.168, 21.254], [8.998, 4.542, 22.723], [2.001, 1.727, 22.774], [8.948, 7.419, 17.238], [5.5, 8.414, 21.234], [0.246, 10.023, 18.65], [8.908, 1.621, 16.74], [4.043, 5.076, 15.395], [5.467, 7.437, 17.582], [3.802, 4.653, 18.685], [2.021, 2.189, 17.281], [7.249, 5.834, 22.349], [3.749, 5.834, 22.348], [5.301, 8.756, 19.098], [8.999, 6.983, 22.769], [5.498, 9.788, 22.701], [0.725, 0.684, 16.633], [1.997, 4.542, 22.723], [5.501, 3.166, 21.255], [9.357, 10.344, 15.368], [7.098, 8.452, 16.885], [9.232, 0.77, 18.399], [0.249, 5.833, 22.347], [5.527, 5.824, 18.792], [3.748, 4.574, 20.769], [0.25, 0.577, 22.337], [7.332, 2.899, 17.145], [1.306, 2.874, 15.131], [3.672, 8.558, 17.103], [0.248, 4.575, 20.768], [5.499, 4.542, 22.723], [7.25, 4.576, 20.768], [1.962, 8.608, 19.027], [0.25, 2.052, 20.959], [9.002, 9.786, 22.702], [1.998, 6.983, 22.768], [1.018, 4.227, 13.117], [3.75, 7.298, 20.952], [0.248, 7.297, 20.951], [9.0, 8.413, 21.234], [7.828, 5.921, 17.677], [8.995, 3.767, 19.197], [2.001, 3.166, 21.254], [9.0, 1.726, 22.776], [7.249, 7.297, 20.951], [7.252, 2.052, 20.96], [0.148, 3.084, 17.331], [5.562, 3.71, 15.216], [1.98, 7.218, 17.525], [5.502, 1.726, 22.776], [2.001, 9.789, 22.702], [2.061, 5.83, 18.966], [0.581, 8.714, 16.63], [3.745, 9.822, 20.749], [6.963, 9.115, 11.156], [7.742, 2.734, 14.37], [8.95, 6.136, 14.511], [7.186, 0.554, 16.231], [7.291, 2.284, 11.644], [1.268, 1.991, 13.146], [6.973, 4.055, 14.648], [4.709, 5.836, 13.596], [5.114, 8.67, 12.712], [9.894, 4.965, 15.009], [2.328, 9.267, 13.32], [3.891, 9.689, 13.03], [1.416, 10.159, 14.28], [2.031, 5.472, 15.273], [5.617, 6.45, 15.752], [6.337, 7.212, 10.671], [7.56, 9.264, 15.139]]}, "structure_after_r2SCAN": {"cell_angstrom": [10.5, 10.5, 28.0], "elements": "Si O O O O Si O Si O O O O O O O O Si O O O O Si Si O Si Si Si Si O O O O O O O O O Si O O O Si Si O O O Si O Si Si Si Si O O Si O O O O O O O Si Si O O Si Si O Si O O O O O O O Hf O O O O O O Hf Hf Hf Hf Hf Hf Hf O O Hf Hf Hf Hf Hf Hf Hf Hf Hf Hf O O O O O Hf O O O Hf O O Hf O O O O O O O O O O O O O Hf O O Hf O O O O O Hf O O O O O Be O Be O O Sc Be O Be O Be O O O O Be Sc", "tags": "00000110011001011111111110001000100000011011111001110100100101001111111022111212111212111222212111111221221221112122111222122212221122221112211211111111111111111", "positions_angstrom": [[9.438, 1.567, 7.36], [3.667, 6.087, 7.519], [10.252, 8.343, 5.739], [7.912, 2.169, 7.512], [0.241, 3.894, 8.641], [0.14, 7.887, 12.215], [9.764, 9.091, 12.897], [0.986, 3.529, 7.267], [6.335, 0.138, 7.274], [7.943, 4.338, 9.532], [4.872, 1.324, 11.632], [3.45, 8.221, 9.042], [4.907, 9.695, 5.382], [1.039, 1.672, 11.221], [9.073, 8.654, 8.238], [5.294, 0.858, 14.345], [10.101, 4.916, 12.336], [7.494, 10.076, 12.257], [9.968, 6.476, 12.769], [3.97, 0.984, 17.253], [1.651, 8.112, 12.654], [6.53, 4.995, 10.161], [9.065, 10.372, 12.196], [7.15, 5.499, 14.242], [9.58, 4.724, 9.437], [6.342, 1.71, 7.629], [2.511, 9.424, 8.452], [1.383, 8.343, 5.942], [8.563, 7.531, 15.215], [2.467, 2.821, 7.39], [5.47, 8.047, 7.322], [5.261, 2.635, 6.813], [8.82, 3.989, 12.537], [9.355, 0.16, 6.579], [1.267, 4.969, 6.593], [10.402, 2.577, 6.504], [9.43, 6.233, 8.979], [3.481, 10.419, 5.794], [10.253, 1.352, 8.753], [1.703, 10.253, 9.568], [5.607, 6.351, 9.33], [2.72, 5.62, 6.272], [8.186, 2.559, 12.876], [-0.081, 4.799, 10.801], [6.013, 1.638, 9.236], [6.816, 5.932, 11.398], [0.663, 4.425, 14.825], [7.583, 8.795, 5.994], [6.082, 9.27, 6.459], [5.879, 2.219, 10.734], [4.277, 0.843, 13.09], [9.173, 7.731, 9.551], [2.229, 6.995, 5.509], [9.673, 10.459, 10.709], [9.071, 9.065, 6.65], [2.196, 9.582, 5.224], [3.035, 1.789, 13.404], [1.453, 8.596, 7.548], [3.56, 4.339, 5.606], [7.756, 8.077, 10.304], [3.37, 10.364, 7.434], [10.403, 7.913, 10.604], [4.518, 7.212, 8.331], [3.714, 2.834, 6.293], [9.349, 1.353, 12.937], [5.945, 8.089, 13.841], [0.222, 10.023, 15.544], [5.818, 6.496, 14.196], [1.741, 0.708, 18.694], [0.472, 0.727, 10.063], [5.492, 3.788, 10.443], [3.457, 1.497, 5.363], [-0.031, 9.875, 20.761], [3.474, 2.101, 20.97], [-0.154, 6.27, 17.499], [9.12, 8.542, 18.92], [3.424, 6.149, 17.152], [6.972, 0.629, 22.35], [3.271, 3.597, 16.89], [6.968, 9.875, 20.763], [5.589, 8.447, 11.3], [5.114, 3.359, 19.12], [1.765, 3.374, 19.051], [5.22, 7.036, 22.781], [6.866, 4.362, 18.656], [3.472, 0.628, 22.349], [0.029, 4.613, 18.684], [5.464, 1.814, 16.157], [3.436, 9.986, 18.574], [1.72, 8.466, 21.246], [8.721, 3.22, 21.266], [8.719, 4.594, 22.735], [1.722, 1.779, 22.785], [8.67, 7.469, 17.257], [5.221, 8.466, 21.246], [-0.026, 10.058, 18.67], [8.694, 1.645, 16.721], [3.794, 5.072, 15.411], [5.188, 7.476, 17.581], [3.537, 4.697, 18.699], [1.752, 2.241, 17.286], [6.97, 5.886, 22.36], [3.47, 5.886, 22.36], [5.026, 8.784, 19.102], [8.72, 7.035, 22.781], [5.219, 9.84, 22.713], [0.413, 0.769, 16.588], [1.718, 4.594, 22.734], [5.222, 3.218, 21.266], [9.131, 10.328, 15.291], [6.819, 8.476, 16.859], [8.987, 0.82, 18.398], [-0.03, 5.885, 22.359], [5.268, 5.854, 18.78], [3.469, 4.626, 20.781], [-0.029, 0.629, 22.349], [7.102, 2.934, 17.127], [1.122, 2.883, 15.151], [3.402, 8.6, 17.102], [-0.03, 4.627, 20.779], [5.22, 4.594, 22.734], [6.971, 4.628, 20.78], [1.696, 8.649, 19.044], [-0.029, 2.104, 20.97], [8.723, 9.838, 22.714], [1.719, 7.035, 22.779], [0.828, 4.188, 13.139], [3.471, 7.349, 20.964], [-0.03, 7.349, 20.962], [8.721, 8.465, 21.246], [7.588, 5.959, 17.715], [8.729, 3.795, 19.204], [1.722, 3.218, 21.266], [8.722, 1.778, 22.788], [6.97, 7.349, 20.963], [6.973, 2.104, 20.971], [-0.104, 3.164, 17.31], [5.313, 3.665, 15.208], [1.717, 7.252, 17.544], [5.224, 1.778, 22.788], [1.722, 9.841, 22.714], [1.793, 5.876, 18.98], [0.339, 8.781, 16.651], [3.466, 9.874, 20.761], [6.98, 9.087, 11.237], [7.572, 2.724, 14.35], [8.622, 6.066, 14.675], [6.991, 0.566, 16.268], [7.252, 2.234, 11.606], [1.176, 1.988, 13.174], [6.729, 4.0, 14.647], [4.495, 5.789, 13.601], [4.983, 8.677, 12.67], [9.667, 4.954, 15.001], [2.24, 9.308, 13.362], [3.783, 9.729, 12.989], [1.298, 10.18, 14.334], [1.794, 5.485, 15.27], [5.356, 6.437, 15.772], [6.345, 7.221, 10.677], [7.299, 9.306, 15.117]]}, "run_times": ["melt and quench of 2 cells with the learned potential PET-MAD, 64 runs (161 atoms): 1,920 to 4,810 s each on 4 vCPUs (AMD EPYC, Intel Xeon).", "r²SCAN relaxation, 128 runs (161 atoms): 111 to 1,269 s each on 16 vCPUs (AMD EPYC, Intel Xeon).", "HSE06 single point, 4 runs (161 atoms): 605 to 812 s each on 16 vCPUs (AMD EPYC, Intel Xeon)."]}